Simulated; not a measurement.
{"material": "amorphous TeO₂", "defect": "Sb in place of Te", "method": "These results are calculated by density functional theory, in the hybrid HSE06 unless a key names another functional. The film is modelled by 6 periodic cells, with no surface, which were chosen from 8 for a low energy and a wide gap. First the learned potential PET-MAD-S 1.6 quenched them from the melt at about 50 K/ps, with springs to keep hot anions from pairing. r²SCAN then aged each by keeping whichever of over 100 local disturbances lowered it, and r²SCAN+rVV10 relaxed it to zero stress. Plain r²SCAN then relaxed its atoms once more. Each site is a random Te atom of a cell. The film only relaxes about the defect, and isn't melted or annealed with it, so an impurity that was there during growth may be bonded otherwise. Our plane-wave PAW DFT code relaxed each charge at fixed volume and spin, first in r²SCAN (500 eV) from distorted starts and from the neighbouring charges' structures, and then in HSE06 (450 eV) from the best of those, at Γ. Spin–orbit coupling and zero-point motion are left out. Charged cells have Kumagai and Oba's correction, and vertical levels that of Gake et al., both in our own code, with the film's dielectric constants from perturbation theory in r²SCAN, at Γ in one to three of its cells.", "known_error": "In our tests, mostly on vacancies, H and main-group guests in oxides and nitrides, a site's thermodynamic level in HSE06 moved by 0.05 eV in VASP at the same structures (root mean square), by 0.2 in a cell four times as large, and by 0.2 with 60% more starts, which moved a mean of six sites by 0.1. Most hardly moved, and a few by 1 eV or more. Those starts moved HSE06's vertical levels by 0.4 eV, and formation energies in both HSE06 and r²SCAN by 0.2, apart from two sites in Si₃N₄. Where we compared them, HSE06's gaps of such cells lay from about 1.5 eV under measured ones (SiO₂ and AlN) to about 1 over (Nb₂O₅), so whether a level near an edge is in a real film's gap isn't settled.", "check_against_measurements": "In HSE06, eleven vertical levels in amorphous oxides were 0.9 eV from measured absorption, photoemission and detrapping energies (root mean square), which misses our bar of 0.6, though an absorption also has the attraction that these leave out. The error in a change was 1.2 eV, against 2.1 for predicting none. HSE06's thermodynamic levels in two silicate glasses failed against redox potentials in melts: under 80% of pairs were in order, and changes were worse than predicting none. A melt compensates each charge and these cells don't, and the errors follow the defect's charge, by about 1 eV for each unit.", "definitions": "A level is the Fermi level at which two relaxed charges are equal in energy, whatever barrier lies between them. A vertical level keeps the atoms of its first charge, and has no attraction between electron and hole. Each method's edges are its own highest filled and lowest empty levels of the same cell with nothing added. They can be tail states, and they and the film's own traps can lie on the miscoordinated atoms that a fast quench leaves. U is the level at which a charge gains an electron less that at which it loses one. It is given only at sites where every carrier is on or beside the defect, and the spin on the Sb changes in both steps with no bond between anions made or broken, so its mean needn't be the difference of the mean levels. A carrier counts as spread if under about half of it lies in a sphere of 15 atoms' volume. So small a cell can't hold a shallow, hydrogen-like state. A state with no unpaired electron is spin-restricted. Each method has its own state of each charge, which is the lowest that it found, except that one with a spread carrier has to be 0.7 eV lower to count, and one with a carrier trapped elsewhere 0.5 eV. Charges that weren't tried can be lower, as the film itself can trap further carriers. A bond is any contact within 0.45 Å of the covalent radii's sum that no third atom bridges at over 80°. Formation energies have the Fermi level at the method's own valence edge, and exchange atoms with rhombohedral Sb and trigonal Te. They leave out what the glass itself gained, where undoing the defect shows a gain. If the Sb held all the change, its formal valence would be the charge plus 4. An atom's spin or share is that in its Voronoi cell.", "charges_tried": ["+1", "0", "−1"], "site": "6 of 6", "place_angstrom": [8.28, 11.15, 9.47], "bonds_of_the_Te_that_was_there_in_r2scan": "O at 1.91, O at 1.92, O at 2.09, O at 2.13 Å", "the_host_cells_atoms_by_number_of_bonds_in_r2scan": {"O": {"1": 6, "2": 59, "3": 3}, "Te": {"3": 7, "4": 23, "5": 4}}, "structure_before_relaxing_made_from_the_r2scan_host": {"lattice_angstrom": [[11.893, 0.335, 0.009], [0.335, 11.0, 0.235], [0.012, 0.231, 12.333]], "positions_angstrom": {"O1": [7.55, 8.55, 1.08], "O2": [6.77, 0.76, 7.57], "O3": [0.49, 6.57, 5.17], "O4": [11.77, 10.83, 11.58], "O5": [7.14, 11.31, 1.65], "O6": [11.79, 1.25, 8.59], "O7": [9.92, 4.62, 5.18], "O8": [5.36, 3.52, 10.26], "O9": [9.12, 1.61, 8.93], "O10": [6.45, 7.18, 3.12], "O11": [2.31, 1.28, 10.06], "O12": [8.0, 2.45, 2.32], "O13": [5.99, 5.73, 5.47], "O14": [1.18, 7.8, 7.3], "O15": [2.62, 2.95, 5.1], "O16": [5.87, 5.89, 0.74], "O17": [2.37, 4.57, 7.22], "O18": [4.67, 8.47, 11.64], "O19": [0.33, 5.23, 8.66], "O20": [9.49, 1.94, 4.45], "O21": [5.15, 10.5, 9.87], "O22": [4.75, 3.03, 7.01], "O23": [12.02, 5.08, 3.08], "O24": [9.6, 10.71, 3.03], "O25": [7.17, 8.66, 9.95], "O26": [8.67, 8.79, 7.75], "O27": [10.53, 3.58, 7.85], "O28": [7.69, 4.19, 4.2], "O29": [2.49, 6.7, 11.8], "O30": [4.27, 6.38, 3.49], "O31": [3.87, 4.59, 1.78], "O32": [3.88, 9.08, 4.12], "O33": [2.95, 2.08, 1.41], "O34": [7.34, 9.42, 3.81], "O35": [8.97, 10.5, 5.77], "O36": [11.97, 7.04, 1.03], "O37": [1.68, 7.37, 3.15], "O38": [3.4, 7.02, 5.8], "O39": [10.39, 8.61, 10.47], "O40": [5.71, 2.93, 1.18], "O41": [11.02, 10.19, 7.47], "O42": [11.5, 9.58, 4.54], "O43": [5.98, 11.1, 5.32], "O44": [7.02, 6.63, 7.92], "O45": [2.05, 9.34, 12.25], "O46": [8.48, 6.97, 4.86], "O47": [4.93, 9.66, 1.68], "O48": [6.75, 1.27, 10.22], "O49": [10.68, 5.1, 12.23], "O50": [0.17, 1.71, 5.9], "O51": [1.97, 10.31, 7.0], "O52": [6.76, 5.85, 10.38], "O53": [2.38, 4.11, 10.01], "O54": [2.14, 0.41, 4.41], "O55": [8.4, 6.03, 1.86], "O56": [5.5, 9.28, 7.5], "O57": [9.94, 6.26, 7.27], "O58": [1.45, 4.14, 0.64], "O59": [4.45, 5.66, 8.64], "O60": [4.56, 1.49, 11.74], "O61": [11.83, 10.4, 1.81], "O62": [11.96, 3.03, 10.88], "O63": [12.06, 2.37, 2.12], "O64": [8.02, 4.12, -0.04], "O65": [9.77, 2.14, 0.13], "O66": [2.4, 10.34, 2.27], "O67": [8.94, 10.88, 11.44], "O68": [3.01, 8.86, 9.11], "Te69": [5.48, 11.16, 7.09], "Te70": [7.69, 6.2, 12.4], "Te71": [3.32, 7.79, 0.53], "Te72": [5.19, 7.44, 4.88], "Te73": [11.39, 11.17, 3.56], "Te74": [8.03, 11.14, 4.19], "Te75": [7.47, 2.13, 0.58], "Te76": [11.85, 6.94, 3.16], "Te77": [4.01, 3.16, 0.29], "Te78": [0.59, 5.75, 12.0], "Te79": [1.16, 2.48, 9.3], "Te80": [8.04, 5.36, 5.77], "Te81": [1.28, 10.76, 0.58], "Te82": [9.39, 3.54, 3.5], "Te83": [11.35, 5.13, 6.92], "Te84": [6.1, 4.81, 8.95], "Te85": [4.83, 1.62, 9.88], "Te86": [1.46, 3.27, 2.43], "Te87": [3.81, 4.18, 5.95], "Te88": [10.31, 9.65, 11.97], "Te89": [1.27, 9.33, 8.45], "Te90": [10.04, 9.01, 6.4], "Te91": [10.11, 3.62, 11.16], "Te92": [8.23, 7.83, 2.92], "Te93": [1.81, 8.01, 5.26], "Te94": [4.98, 8.68, 9.41], "Te95": [2.32, 5.6, 8.85], "Te96": [10.45, 1.68, 7.33], "Te97": [3.95, 10.72, 3.24], "Te98": [8.3, 7.42, 9.07], "Te99": [6.38, 9.96, 0.51], "Te100": [1.98, 1.24, 6.09], "Te101": [5.51, 5.2, 2.56], "Sb102": [8.28, 11.15, 9.47]}}, "gap_in_hse06_ev": 3.91, "gap_in_r2scan_ev": 3.09, "levels": [{"charges": "+1/0", "above_valence_edge_in_hse06_ev": 2.73, "below_conduction_edge_in_hse06_ev": 1.18, "above_valence_edge_in_r2scan_ev": 2.19}, {"charges": "0/−1", "above_valence_edge_in_hse06_ev": 1.51, "below_conduction_edge_in_hse06_ev": 2.4, "above_valence_edge_in_r2scan_ev": 1.11}, {"charges": "+1/−1", "above_valence_edge_in_hse06_ev": 2.12, "below_conduction_edge_in_hse06_ev": 1.79, "above_valence_edge_in_r2scan_ev": 1.65}], "vertical_levels": [{"from_charge": "0", "to_charge": "+1", "above_valence_edge_in_hse06_ev": 0.77, "below_conduction_edge_in_hse06_ev": 3.14}, {"from_charge": "0", "to_charge": "−1", "above_valence_edge_in_hse06_ev": 2.98, "below_conduction_edge_in_hse06_ev": 0.93}, {"from_charge": "−1", "to_charge": "0", "above_valence_edge_in_hse06_ev": 0.3, "below_conduction_edge_in_hse06_ev": 3.61}], "u_by_charge_in_hse06_ev": {"0": -1.22}, "states_in_hse06": [{"charge": "+1", "unpaired_electrons": 0, "lowest_of_the_charges_tried_at_fermi_levels": "below 2.12 eV", "formation_energy_in_r2scan_ev": -2.64, "correction_included_in_hse06_ev": 0.06, "bonds_of_the_added_Sb": "O at 1.92, O at 1.96, O at 1.97, O at 1.98, O at 2.03, O at 2.04 Å", "unpaired_electrons_tried_in_either_method": [0], "starts": {"HSE06": 1, "r²SCAN": 9}, "largest_force_ev_per_angstrom": 0.034, "relaxed_positions_of_atoms_that_moved_over_0.15_angstrom": {"O2": [6.76, 0.11, 7.48], "O7": [9.85, 4.49, 5.3], "O8": [5.75, 3.47, 10.06], "O9": [9.06, 1.15, 8.64], "O11": [2.22, 1.2, 10.22], "O15": [2.82, 2.91, 5.08], "O16": [6.05, 5.98, 0.72], "O20": [9.3, 1.92, 4.42], "O21": [4.86, 10.47, 9.87], "O22": [4.82, 3.27, 7.13], "O23": [12.03, 4.99, 3.21], "O24": [9.62, 10.92, 2.92], "O25": [7.25, 8.93, 9.63], "O26": [9.23, 9.28, 8.09], "O29": [2.3, 6.84, 11.98], "O30": [4.34, 6.45, 3.35], "O31": [3.92, 4.72, 1.56], "O32": [3.73, 9.04, 4.07], "O33": [2.96, 2.18, 1.24], "O34": [7.57, 9.42, 3.89], "O35": [9.09, 10.66, 5.71], "O36": [11.78, 6.98, 1.17], "O39": [11.33, 8.18, 10.97], "O41": [11.44, 10.3, 7.04], "O42": [11.29, 9.5, 4.41], "O43": [5.68, 10.84, 5.33], "O44": [7.39, 7.18, 7.39], "O45": [2.03, 9.49, 12.31], "O46": [8.63, 6.92, 4.82], "O47": [5.04, 9.62, 1.84], "O48": [6.8, 0.81, 10.15], "O49": [10.42, 5.23, 11.94], "O51": [2.27, 10.37, 7.25], "O52": [7.01, 6.05, 9.84], "O55": [8.58, 5.93, 1.86], "O56": [5.04, 9.08, 7.55], "O57": [9.87, 6.12, 7.34], "O58": [1.24, 4.22, 0.64], "O60": [4.75, 1.54, 11.7], "O64": [7.87, 4.11, -0.21], "O65": [9.65, 2.22, 0.05], "O66": [2.47, 10.47, 2.23], "O67": [9.24, 10.17, 10.86], "O68": [2.85, 8.64, 9.37], "Te69": [5.32, 10.89, 7.11], "Te70": [7.91, 6.19, 12.47], "Te71": [3.2, 7.92, 0.64], "Te74": [8.13, 11.26, 4.1], "Te76": [11.78, 6.84, 3.26], "Te78": [0.47, 5.96, 11.98], "Te81": [1.33, 10.93, 0.62], "Te83": [11.26, 4.98, 6.95], "Te84": [6.03, 4.74, 8.71], "Te85": [5.01, 1.43, 9.86], "Te88": [10.6, 9.53, 11.99], "Te90": [10.14, 9.19, 6.31], "Te91": [10.04, 3.63, 11.01], "Te94": [4.73, 8.62, 9.55], "Te99": [6.44, 9.95, 0.68], "Sb102": [8.25, 10.65, 9.24]}}, {"charge": "0", "unpaired_electrons": 1, "carriers": "on or beside the defect", "formation_energy_in_r2scan_ev": -0.45, "bonds_of_the_added_Sb": "O at 1.96, O at 2.03, O at 2.06, O at 2.08, O at 2.19 Å", "atoms_with_most_spin": [{"atom": "Sb102", "spin": 0.35}, {"atom": "O9", "spin": 0.16, "from_the_added_atom_angstrom": 2.0, "bonds": "Te at 1.94, Sb at 2.03 Å"}, {"atom": "O25", "spin": 0.14, "from_the_added_atom_angstrom": 2.2, "bonds": "Te at 1.94, Sb at 2.19 Å"}, {"atom": "O67", "spin": 0.11, "from_the_added_atom_angstrom": 2.1, "bonds": "Te at 1.90, Sb at 2.08 Å"}], "unpaired_electrons_tried_in_either_method": [1], "starts": {"HSE06": 1, "r²SCAN": 14}, "largest_force_ev_per_angstrom": 0.04, "relaxed_positions_of_atoms_that_moved_over_0.15_angstrom": {"O2": [6.81, 0.43, 7.61], "O21": [4.94, 10.54, 9.8], "O25": [7.35, 8.97, 9.8], "O26": [8.91, 8.9, 7.76], "O39": [10.54, 8.56, 10.54], "O41": [11.21, 10.17, 7.3], "O44": [7.09, 6.83, 7.88], "O48": [6.68, 1.1, 10.25], "O56": [5.25, 9.25, 7.47], "O67": [8.94, 10.72, 11.46], "O68": [2.94, 8.69, 9.15], "Te90": [10.15, 9.04, 6.27], "Te94": [4.82, 8.72, 9.41], "Te98": [8.37, 7.54, 8.99], "Sb102": [8.26, 10.95, 9.51]}}, {"charge": "−1", "unpaired_electrons": 0, "carriers": "on or beside the defect", "lowest_of_the_charges_tried_at_fermi_levels": "above 2.12 eV", "formation_energy_in_r2scan_ev": 0.66, "correction_included_in_hse06_ev": 0.09, "bonds_of_the_added_Sb": "O at 1.99, O at 2.02, O at 2.17, O at 2.23 Å", "other_minima": [{"uncorrected_energy_over_this_in_hse06_ev": 0.11, "unpaired_electrons": 0}], "unpaired_electrons_tried_in_either_method": [0, 2], "starts": {"HSE06": 2, "r²SCAN": 21}, "largest_force_ev_per_angstrom": 0.025, "relaxed_positions_of_atoms_that_moved_over_0.15_angstrom": {"O2": [6.65, 0.79, 7.68], "O39": [10.35, 8.45, 10.71], "O67": [8.91, 10.74, 11.6], "Te88": [10.27, 9.57, 12.13], "Te96": [10.39, 1.71, 7.46]}}]}